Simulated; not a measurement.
{"film": "amorphous In–Ga–Zn oxide (In:Ga:Zn = 10:1:1)", "defect": "one added H", "method": "Plane-wave PAW DFT in VASP 6.6.1, with the potentials In_d, Ga_d_GW, Zn, O and H, at 450 eV, in a periodic amorphous cell of about 72 metal atoms, made self-consistent at the one k-point (¼, ¼, ¼). Each run begins with a rough one in PBEsol, which in a charged cell gives a BRMIX warning, as it starts from neutral atoms. Every run is a single point at a structure that r²SCAN relaxed in our DFT code, in a cell that a learned potential had quenched. A defect's structure is a minimum from a search about one site. It needn't be the lowest there, nor its charge the stable one. The cell has one defect for about 100 O, and a uniform background cancels any charge. Its O are matched to the perfect film's by the least movement, which also names any vacant site, and a distance from the defect is from the nearest of that site and its H. r²SCAN and LAK are meta-GGAs, and HSE06 is a screened hybrid. A shift is a core electron's binding energy, as XPS sees it, less its element's mean in the perfect cell. An initial-state shift has no hole, and is that of the depth of r²SCAN's 1s level, for the metals too. A shift with the hole comes from the cost in total energy of taking an electron from one atom's O 1s, In 3d, Ga 2p or Zn 2p shell and out of the cell, while the valence electrons relax, without spin, and the atoms and the other core electrons are held. That cost less the 1s level's depth is set against its mean over eight O, or two atoms of that metal, drawn at random from the perfect cell, and the difference is added to the initial-state shift. A defect's cell is aligned with the perfect one on the levels of the half of the atoms that lie furthest from the defect. The atoms described are any hydroxyl's O, the nearest metal to any H on metal and, where electrons are trapped, the nearby metal or pair of metals whose spheres gain most s electrons in r²SCAN. Beside an H, those must also match the metals that hold the electrons in our DFT code. If that leaves no O or no metal, the most changed one is added, which is that within 4 Å whose 1s level the defect moves most, up or down. In, Ga and Zn count as bonded to O within 2.65, 2.35 and 2.5 Å, and to H within 2.45, 2.2 and 2.25, and H to O within 1.3.", "film's_making": "The film is modelled by 7 cubic, periodic and stoichiometric cells of 177 atoms, with no surface and no hydrogen of their own. A learned potential cooled each from a melt, at 30 K/ps from 1,900 to 700 K, at no pressure. Most compositions were cooled more slowly, but those like this one then tend to crystallise. 1 more of this film's cells was dropped for beginning to crystallise. r²SCAN relaxed the cells to zero pressure, though a cube keeps a shear stress of about 1 GPa, and aged them: it put a vacancy (neutral, and +2) or a proton at each O, or a hydride beside each metal atom, relaxed, undid that and relaxed again, and kept any form that was over 0.04 eV lower with no O–O or metal–metal bond. A wider search can still find lower ones. A sputtered or ALD film isn't made so, and its structure may differ.", "known_errors": "An initial-state shift can have the wrong sign beside a defect: in our first 450 or so defects, r²SCAN's hole added 0.4 to 1.0 eV at a hydroxyl, and took 0.3 to 1.0 eV from a metal with trapped electrons, 0.2 ± 0.1 from a hydride's metal and 0.1 ± 0.2 from an O beside a vacancy. Beside a charged defect that was alone, with no free carriers, the shifts would be roughly 0.2 eV higher for each positive charge and lower for each negative one, which can be 100% of them, and that isn't added. The few drawn atoms leave the zero of the shifts with a hole unsure by about 0.04 eV, or 8% of a shift of 0.5 eV. In five defects' cells, a cutoff of 600 eV or four k-points moved r²SCAN's shifts by at most 0.01 eV, or 2% of their mean size. Between gases, such shifts were within about 5% of those of PySCF with all electrons, though each metal had only two or three gases. No larger cell was tried, and no second code has repeated a film.", "lab_check": "Against hydroxyls' measured O 1s shifts in eight crystalline hydroxides and oxyhydroxides, r²SCAN's were 14% (0.16 eV) off on average, mostly too small, which passes our bar of 25%. LAK's and HSE06's were 12% off. In amorphous InGaZnO₄, ZnGa₂O₄ and ZnAl₂O₄, seven separations of O 1s from a metal's line, less the same in that metal's own oxide, were 92% (0.23 eV) off in r²SCAN, which misses that bar, though the sources themselves scatter by 0.1 to 0.3 eV. The shifts of metal–metal bonds in GaSe and InSe had the right sign and were 33% too small, but are too few for a test. No shift at a vacancy or a hydride was checked.", "series": "XPS shifts: added H atoms in amorphous In–Ga–Zn oxide (In:Ga:Zn = 10:1:1)", "cell": {"name": "cell 3, site 87", "atoms_with_no_defect": "In60 Ga6 Zn6 O105", "side_Å": 13.24, "film's_density_g/cm³": 6.57}, "charge": "−1", "hydrogen_is": "H on metal", "atoms_within_4_Å_of_the_defect_or_described_below,_by_their_numbers_in_this_cell,_xyz_in_Å": "H 177: 0.00 0.00 0.00; In 15: -1.70 -0.21 -0.62; In 54: 0.96 -0.64 1.81; O 164: -0.17 2.73 0.22; O 88: -1.26 -2.44 -0.34; O 84: 2.46 0.71 1.09; O 90: 1.73 -2.14 0.48; O 132: -0.11 0.93 2.66; O 100: -0.91 -0.66 -2.64; In 27: 0.96 0.14 -2.73; In 9: 1.75 2.36 -0.23; O 99: 2.45 0.96 -1.59; In 37: 0.64 -2.82 -1.25; O 87: -2.97 -0.31 1.15; O 151: -0.79 -1.81 2.57; O 112: -0.12 2.10 -2.59; O 104: -2.77 1.63 -1.12; In 16: 3.32 -0.69 -0.30; O 96: 2.16 -1.67 -2.14; Zn 68: -1.17 2.84 1.86; Ga 64: -1.36 -3.15 1.40; In 46: -2.04 0.04 3.11; O 122: -3.41 -1.04 -1.60; In 22: -1.52 3.48 -1.15", "about_this_form": ["This form came from a search for H on metal, which usually isn't the lowest at this charge: in r²SCAN a hydroxyl beside a metal–metal bond is often lower."], "atoms": [{"line": "O 1s of atom 88", "is": "the most changed O within 4 Å", "neighbours_(and_how_many_O_each_metal_has)": "Ga at 1.88 Å (4 O), In at 2.14 Å (5 O), In at 2.19 Å (6 O), In at 2.28 Å (5 O)", "from_the_defect_Å": 2.76, "in_the_perfect_film": "Ga at 1.86 Å (4 O), In at 2.16 Å (7 O), In at 2.20 Å (6 O), In at 2.37 Å (5 O)", "moved_from_there_Å": 0.16, "initial-state_shift_in_r²SCAN_eV": 0.67, "of_which_the_change_from_the_perfect_film_eV": 0.43, "shift_with_the_hole_eV": {"r²SCAN": 0.77, "LAK": 0.78, "HSE06": 0.78}}, {"line": "In 3d of atom 15", "is": "the nearest metal to an H on metal", "neighbours": "O at 2.14, 2.19, 2.19, 2.21 and 2.28 Å; H at 1.82 Å; nearest metal Ga at 3.12 Å", "from_the_defect_Å": 1.82, "in_the_perfect_film": "O at 2.02, 2.11, 2.11, 2.18 and 2.37 Å; nearest metal Ga at 3.14 Å", "moved_from_there_Å": 0.11, "initial-state_shift_in_r²SCAN_eV": -0.04, "of_which_the_change_from_the_perfect_film_eV": -0.1, "shift_with_the_hole_eV": {"r²SCAN": -0.17, "LAK": -0.16, "HSE06": -0.19}}], "other_atoms_within_4_Å": {"columns": "the atom (and its neighbours), its distance from the defect in Å, its initial-state shift in r²SCAN, and the change in that from the perfect film, in eV", "rows": ["In 54 (5 O and 1 H, was 6 O) 2.15 -0.14 -0.10", "O 164 (In2Zn) 2.75 -0.57 -0.04", "O 84 (In4) 2.78 0.07 0.09", "O 90 (In4) 2.79 0.13 0.24", "O 132 (In3Zn) 2.81 -0.20 0.03", "O 100 (In4) 2.87 0.24 0.29", "In 27 (5 O, was 6 O) 2.90 0.22 0.42", "In 9 (5 O) 2.95 -0.33 0.03", "O 99 (In4) 3.07 0.30 0.43", "In 37 (5 O, was 6 O) 3.15 0.15 0.37", "O 87 (In4) 3.20 -0.13 -0.17", "O 151 (In3Ga) 3.24 0.51 -0.18", "O 112 (In3Zn) 3.34 0.18 -0.11", "O 104 (In3Ga) 3.40 -0.02 -0.07", "In 16 (6 O) 3.40 0.43 0.06", "O 96 (In3Ga) 3.47 0.34 0.32", "Zn 68 (5 O) 3.59 -0.45 0.04", "Ga 64 (4 O) 3.70 0.22 0.17", "In 46 (6 O) 3.72 -0.20 0.06", "O 122 (In3Ga) 3.91 -0.51 -0.12", "In 22 (6 O) 3.97 -0.06 0.09"]}, "initial-state_shifts_in_r²SCAN_of_the_cell's_105_O": {"mean_change_from_the_perfect_film_of_the_13_within_4_Å_eV": 0.09, "greatest_eV": {"here": 0.85, "at_the_same_sites_in_the_perfect_film": 1.23}, "number_over_+0.8_eV": {"here": 1, "at_the_same_sites_in_the_perfect_film": 1}}, "rough_addition_to_the_shifts_beside_the_defect_if_it_were_alone,_with_no_background_or_free_carriers,_as_a_point_charge_in_the_film's_calculated_static_permittivity_eV": -0.17, "mean_seconds_for_one_hole_on_16_vCPUs,_with_the_last_two_starting_from_r²SCAN's_orbitals": {"the start in PBEsol": 296, "r²SCAN": 430, "LAK": 556, "HSE06": 2719}, "run_times": ["r²SCAN ground state, with core levels and field gradients, in VASP, 2 runs (177 to 178 atoms): 698 to 922 s each on 16 vCPUs (AMD EPYC, Intel Xeon).", "single points with a core hole in r²SCAN, then LAK, then HSE06, in VASP, 2 runs (178 atoms): 3,473 to 4,530 s each on 16 vCPUs (AMD EPYC, Intel Xeon).", "LAK ground state, with core levels and field gradients, in VASP (178 atoms): 937 s on 16 vCPUs (AMD EPYC).", "HSE06 ground state, with core levels and field gradients, in VASP (178 atoms): 3,310 s on 16 vCPUs (AMD EPYC)."]}